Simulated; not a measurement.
{"formula": "Ba3PaO6", "space_group": "R-3", "property": "band gap", "method": {"name": "HSE06, without phonons or spin–orbit coupling", "program": "The DFT code, with its own PAW data", "known_error": "We have no test on such magnets, and in our tests on 44 magnetic insulators of 3d metals HSE06 missed the measured gap by 0.7 eV on average."}, "notes": ["Spin–orbit coupling, which is left out, may narrow this gap, as it does those of UO₃'s forms by 0.4 to 1.0 eV (Wei et al., 2025).", "Without it, HSE06's gaps for four of those are 0.3 to 1.3 eV wider than the measured ones.", "HSE06 with spin–orbit coupling isn't set up here for magnets.", "The remaining notes are on the crystal's structure and ground state.", "Few compounds of Pa have been made, so a missing competing phase is likelier than usual.", "The ground state's two gaps alone don't show whether spin–orbit coupling has inverted the bands.", "Without a U, r²SCAN can turn an insulating oxide or halide with moments into a metal.", "r²SCAN can give a metal moments that are too large, or that the real one lacks, and can choose the wrong order."], "caution": "The crystal's structure or ground state is in some doubt; see the notes after the results.", "values": {"band_gap_eV": 0.51, "gap_type": null, "least_direct_gap_eV": null, "band_gap_with_spin_orbit_eV": null, "sizes_of_the_largest_moments_within_atomic_spheres_μB": {"O": 0.26}}, "structure": {"cell": {"a": 10.623, "c": 12.664}, "sites": [["Ba", "18f", 0.034, 0.2667, 0.215], ["Pa", "3a", 0, 0, 0], ["Pa", "3b", 0, 0, 0.5], ["O", "18f", 0.0237, 0.1678, 0.8927], ["O", "18f", 0.0269, 0.1868, 0.4123]], "relaxed_in": "r²SCAN", "starting_structure": "a calculated one from the Alexandria database"}, "ground_state": {"method": "r²SCAN", "program": "dft", "energy_above_hull_meV_per_atom": 74, "band_gap_eV": 0.0, "band_gap_with_spin_orbit_eV": 0.16, "magnetic_order": "ferromagnetic", "kind_of_order_is_decided_in_this_method": false}, "notes_on_the_results": {"notes": ["By itself the majority spin has a gap of 5.33 eV, and the minority spin one of 0.51.", "The band edges were sought over the whole zone, but the least direct gap wasn't.", "HSE06's state is the lowest that the DFT code found in a search among other orbitals, spin states and valences, in the ground state's cell and magnetic order.", "It lies 6.0 meV per atom below the state that HSE06 reaches without a search, which has no gap.", "Atoms of O whose moments are alike in size in r²SCAN, at about 0.14 μB, have from 0.06 to 0.26 μB in it.", "Its electrons have less symmetry than the structure, which wasn't relaxed in that state.", "A distortion would probably widen the gap.", "The search can miss a lower state, and doesn't try orders of the charges or orbitals that need a larger cell.", "The gap is from a k-mesh of 54 points, and changes by under 1% on one of 128.", "The structure was relaxed as a metal's, since r²SCAN leaves it no gap.", "The remaining notes are on the crystal's structure and ground state.", "The magnetic order is undecided, since a rougher run with opposed spins, which are slight within the atomic spheres, ended near or below parallel spins and wasn't followed up."]}, "run_times": {"this_property": ["HSE06 single point (20 atoms, 54 k-points, spin-polarised): 3.5 min on 16 vCPUs (Intel Xeon).", "HSE06 search for a lower state of the electrons (20 atoms, 54 k-points, spin-polarised): 68 min on 16 vCPUs (Intel Xeon).", "HSE06 single point with a search for the band edges (20 atoms, 54 k-points, spin-polarised): 3.3 min on 16 vCPUs (Intel Xeon).", "HSE06 single point with a search for the band edges, on a denser k-mesh (20 atoms, 128 k-points, spin-polarised): 8.1 min on 16 vCPUs (Intel Xeon).", "Together these used 22 vCPU-hours."]}}